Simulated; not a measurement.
{"material": "amorphous HfO₂", "defect": "interstitial Br", "method": "These results are calculated by density functional theory, in the hybrid HSE06 unless a key names another functional. The film is modelled by 6 periodic cells, with no surface, which were chosen from 12 for a low energy and a wide gap. First the learned potential PET-MAD-S 1.6 quenched them from the melt at about 70 K/ps, with springs to keep hot anions from pairing. r²SCAN then aged each by keeping whichever of over 100 local disturbances lowered it, and r²SCAN+rVV10 relaxed it to zero stress. Plain r²SCAN then relaxed its atoms once more. Each site is a random hollow of a cell. The film only relaxes about the defect, and isn't melted or annealed with it, so an impurity that was there during growth may be bonded otherwise. The search can move the defect by a bond or more, and to another place at each charge. Our plane-wave PAW DFT code relaxed each charge at fixed volume and spin, first in r²SCAN (500 eV) from distorted starts and from the neighbouring charges' structures, and then in HSE06 (450 eV) from the best of those, at Γ. Spin–orbit coupling and zero-point motion are left out. Charged cells have Kumagai and Oba's correction, and vertical levels that of Gake et al., both in our own code, with the film's dielectric constants from perturbation theory in r²SCAN, at Γ in one to three of its cells.", "known_error": "In our tests, mostly on vacancies, H and main-group guests in oxides and nitrides, a site's thermodynamic level in HSE06 moved by 0.05 eV in VASP at the same structures (root mean square), by 0.2 in a cell four times as large, and by 0.2 with 60% more starts, which moved a mean of six sites by 0.1. Most hardly moved, and a few by 1 eV or more. Those starts moved HSE06's vertical levels by 0.4 eV, and formation energies in both HSE06 and r²SCAN by 0.2, apart from two sites in Si₃N₄. Where we compared them, HSE06's gaps of such cells lay from about 1.5 eV under measured ones (SiO₂ and AlN) to about 1 over (Nb₂O₅), so whether a level near an edge is in a real film's gap isn't settled.", "check_against_measurements": "In HSE06, eleven vertical levels in amorphous oxides were 0.9 eV from measured absorption, photoemission and detrapping energies (root mean square), which misses our bar of 0.6, though an absorption also has the attraction that these leave out. The error in a change was 1.2 eV, against 2.1 for predicting none. HSE06's thermodynamic levels in two silicate glasses failed against redox potentials in melts: under 80% of pairs were in order, and changes were worse than predicting none. A melt compensates each charge and these cells don't, and the errors follow the defect's charge, by about 1 eV for each unit.", "definitions": "A level is the Fermi level at which two relaxed charges are equal in energy, whatever barrier lies between them. A vertical level keeps the atoms of its first charge, and has no attraction between electron and hole. Each method's edges are its own highest filled and lowest empty levels of the same cell with nothing added. They can be tail states, and they and the film's own traps can lie on the miscoordinated atoms that a fast quench leaves. U is the level at which a charge gains an electron less that at which it loses one. It is given only at sites where every carrier is on or beside the defect, so its mean needn't be the difference of the mean levels. A carrier counts as spread if under about half of it lies in a sphere of 15 atoms' volume. So small a cell can't hold a shallow, hydrogen-like state. A state with no unpaired electron is spin-restricted. Each method has its own state of each charge, which is the lowest that it found, except that one with a spread carrier has to be 0.7 eV lower to count, and one with a carrier trapped elsewhere 0.5 eV. Charges that weren't tried can be lower, as the film itself can trap further carriers. A bond is any contact within 0.45 Å of the covalent radii's sum that no third atom bridges at over 80°. Formation energies have the Fermi level at the method's own valence edge, and exchange atoms with solid Br₂. They leave out what the glass itself gained, where undoing the defect shows a gain. An atom's spin or share is that in its Voronoi cell.", "charges_tried": ["+1", "0", "−1"], "site": "2 of 6", "place_angstrom": [0.32, 2.96, 8.35], "the_host_cells_atoms_by_number_of_bonds_in_r2scan": {"Hf": {"6": 9, "7": 20, "8": 6, "9": 1}, "O": {"2": 1, "3": 37, "4": 32, "5": 2}}, "structure_before_relaxing_made_from_the_r2scan_host": {"lattice_angstrom": [[10.716, 0.198, -0.135], [0.195, 10.856, 0.181], [-0.131, 0.181, 10.721]], "positions_angstrom": {"Hf1": [1.67, 3.96, 5.41], "Hf2": [6.84, 9.04, 3.73], "Hf3": [1.4, 0.49, 5.13], "Hf4": [10.37, 1.7, 2.47], "Hf5": [6.75, 5.89, 2.44], "Hf6": [5.94, 1.47, 8.75], "Hf7": [9.3, 11.17, 10.78], "Hf8": [10.06, 5.91, 7.61], "Hf9": [9.34, 3.9, 4.69], "Hf10": [2.89, 4.46, 9.14], "Hf11": [5.9, 4.32, 7.35], "Hf12": [5.94, 4.17, 10.67], "Hf13": [2.96, 1.64, 7.52], "Hf14": [10.06, 9.2, 4.92], "Hf15": [5.26, 6.97, 9.06], "Hf16": [3.14, 9.58, 9.57], "Hf17": [7.66, 6.71, 5.67], "Hf18": [6.6, 9.41, 0.5], "Hf19": [2.44, 4.19, 1.81], "Hf20": [4.82, 9.37, 6.46], "Hf21": [9.97, 4.2, 0.06], "Hf22": [1.61, 8.99, 2.24], "Hf23": [10.19, 6.52, 2.88], "Hf24": [7.77, 9.19, 8.01], "Hf25": [6.88, 1.93, 2.2], "Hf26": [0.23, 10.12, 8.13], "Hf27": [4.4, 6.13, 4.87], "Hf28": [4.11, 7.13, 1.28], "Hf29": [2.0, 7.46, 6.84], "Hf30": [1.72, 1.21, 0.14], "Hf31": [8.98, 7.84, 10.76], "Hf32": [9.47, 2.66, 7.6], "Hf33": [4.57, 2.64, 4.63], "Hf34": [1.31, 6.86, 10.36], "Hf35": [4.22, 10.75, 2.73], "Hf36": [7.54, 0.67, 5.51], "O37": [5.91, 6.32, 6.53], "O38": [1.08, 9.46, 6.24], "O39": [8.3, 10.36, 4.19], "O40": [10.89, 7.74, 1.1], "O41": [1.42, 5.94, 8.25], "O42": [3.9, 3.96, 0.49], "O43": [8.36, 4.91, 6.44], "O44": [4.77, 8.72, 10.52], "O45": [1.63, 2.27, 1.87], "O46": [2.92, 12.92, 5.52], "O47": [9.86, 4.17, 8.78], "O48": [5.77, 6.01, 0.48], "O49": [3.08, 4.05, 3.8], "O50": [10.38, 2.18, 0.23], "O51": [2.34, 2.45, 9.4], "O52": [8.77, 2.79, 3.06], "O53": [10.02, 6.48, 9.68], "O54": [5.26, 10.09, 4.49], "O55": [4.22, 5.5, 7.98], "O56": [8.57, 6.46, 1.55], "O57": [6.48, 1.84, 4.32], "O58": [3.57, 8.38, 7.98], "O59": [6.67, 10.97, 7.29], "O60": [7.33, 10.84, 9.79], "O61": [0.13, 5.08, 4.43], "O62": [7.0, 8.8, 5.87], "O63": [0.42, 2.4, 4.34], "O64": [8.83, 2.14, 5.75], "O65": [1.35, 4.74, 10.56], "O66": [10.68, 10.97, 4.02], "O67": [6.36, 8.0, 1.96], "O68": [7.37, 2.75, 7.96], "O69": [8.59, 9.35, 1.06], "O70": [3.64, 8.67, 2.54], "O71": [2.53, 3.62, 7.25], "O72": [4.54, 1.8, 2.78], "O73": [8.55, 0.98, 1.52], "O74": [10.65, 4.05, 6.44], "O75": [2.51, 5.83, 5.66], "O76": [3.22, 0.0, 0.67], "O77": [6.55, 5.36, 8.98], "O78": [4.63, 5.95, 2.85], "O79": [8.79, 7.82, 4.11], "O80": [1.26, 8.44, 8.75], "O81": [4.18, 0.38, 8.78], "O82": [0.54, 10.55, 1.32], "O83": [3.32, 10.74, 6.54], "O84": [2.19, -0.24, 3.37], "O85": [8.21, 5.38, 3.88], "O86": [5.37, 4.34, 5.25], "O87": [2.31, 6.24, 1.68], "O88": [6.34, 3.89, 2.11], "O89": [6.27, 7.04, 4.18], "O90": [4.9, 2.24, 6.76], "O91": [5.87, 8.63, 8.04], "O92": [10.81, 4.87, 1.8], "O93": [6.27, 1.91, 0.17], "O94": [0.72, 1.14, 7.0], "O95": [8.09, 4.01, 0.23], "O96": [6.27, 10.57, 2.16], "O97": [10.72, 7.36, 6.23], "O98": [2.37, 8.43, 0.4], "O99": [3.75, 7.97, 5.53], "O100": [9.25, 10.14, 6.7], "O101": [8.51, 7.34, 7.49], "O102": [0.61, 8.02, 3.7], "O103": [9.55, 9.42, 9.36], "O104": [4.92, 3.32, 8.99], "O105": [7.22, 8.08, 9.89], "O106": [3.35, 6.57, 10.04], "O107": [1.63, 10.9, 9.43], "O108": [9.58, 1.03, 8.72], "Br109": [0.32, 2.96, 8.35]}}, "gap_in_hse06_ev": 5.43, "gap_in_r2scan_ev": 4.33, "levels": [{"charges": "+1/0", "above_valence_edge_in_hse06_ev": 2.25, "below_conduction_edge_in_hse06_ev": 3.18, "above_valence_edge_in_r2scan_ev": 1.43}, {"charges": "0/−1", "above_valence_edge_in_hse06_ev": 1.55, "below_conduction_edge_in_hse06_ev": 3.88, "above_valence_edge_in_r2scan_ev": 0.88}, {"charges": "+1/−1", "above_valence_edge_in_hse06_ev": 1.9, "below_conduction_edge_in_hse06_ev": 3.53, "above_valence_edge_in_r2scan_ev": 1.16}], "vertical_levels": [{"from_charge": "+1", "to_charge": "0", "above_valence_edge_in_hse06_ev": 5.19, "below_conduction_edge_in_hse06_ev": 0.24}, {"from_charge": "0", "to_charge": "+1", "above_valence_edge_in_hse06_ev": 0.24, "below_conduction_edge_in_hse06_ev": 5.19}, {"from_charge": "0", "to_charge": "−1", "above_valence_edge_in_hse06_ev": 3.08, "below_conduction_edge_in_hse06_ev": 2.35}], "u_by_charge_in_hse06_ev": {"0": -0.7}, "states_in_hse06": [{"charge": "+1", "unpaired_electrons": 0, "carriers": "on or beside the defect", "lowest_of_the_charges_tried_at_fermi_levels": "below 1.90 eV", "formation_energy_in_r2scan_ev": 3.59, "correction_included_in_hse06_ev": 0.33, "bonds_of_the_added_Br": "O at 1.90, O at 2.09, Hf at 2.58, Hf at 2.67 Å", "new_bonds_between_anions": ["O50–Br109 at 1.90 Å", "O51–Br109 at 2.09 Å"], "other_minima": [{"uncorrected_energy_over_this_in_hse06_ev": 0.08, "unpaired_electrons": 0}, {"uncorrected_energy_over_this_in_hse06_ev": 1.19, "unpaired_electrons": 2}], "unpaired_electrons_tried_in_either_method": [0, 2], "starts": {"HSE06": 3, "r²SCAN": 23}, "largest_force_ev_per_angstrom": 0.018, "relaxed_positions_of_atoms_that_moved_over_0.15_angstrom": {"Hf2": [7.01, 8.97, 3.71], "Hf3": [1.57, 0.48, 5.08], "Hf4": [10.37, 1.55, 2.58], "Hf5": [6.7, 5.73, 2.4], "Hf7": [9.21, 11.28, 10.59], "Hf8": [10.17, 6.05, 7.67], "Hf12": [5.57, 4.09, 10.75], "Hf13": [3.08, 1.69, 7.4], "Hf19": [2.08, 4.22, 1.7], "Hf21": [9.29, 4.64, 0.1], "Hf26": [0.3, 10.24, 8.08], "Hf30": [2.09, 0.96, 0.35], "Hf31": [9.03, 8.07, 10.8], "Hf32": [9.1, 2.92, 7.75], "Hf33": [4.52, 2.85, 4.09], "Hf35": [4.35, 10.54, 2.81], "O42": [3.72, 3.92, 0.53], "O43": [7.98, 4.66, 6.26], "O45": [1.27, 2.26, 1.72], "O46": [3.06, 13.03, 5.44], "O47": [9.13, 4.68, 8.77], "O48": [5.68, 5.95, 0.59], "O49": [2.84, 4.05, 3.6], "O50": [9.4, 2.54, -0.46], "O52": [8.73, 2.65, 3.22], "O53": [10.04, 6.68, 9.71], "O54": [5.39, 9.93, 4.47], "O56": [8.57, 6.37, 1.34], "O57": [6.33, 1.72, 4.19], "O64": [8.78, 2.13, 5.89], "O65": [1.36, 4.93, 10.46], "O66": [10.8, 10.85, 4.02], "O68": [7.17, 2.82, 8.11], "O69": [8.56, 9.51, 1.05], "O70": [3.54, 8.6, 2.64], "O72": [4.15, 1.64, 2.56], "O73": [8.69, 1.1, 1.44], "O74": [10.5, 4.21, 6.56], "O76": [3.62, -0.22, 0.59], "O77": [6.4, 5.25, 9.14], "O82": [0.55, 10.71, 1.28], "O83": [3.52, 10.81, 6.34], "O84": [2.19, -0.15, 3.17], "O85": [8.34, 5.37, 3.74], "O86": [5.08, 4.35, 5.33], "O88": [5.86, 3.74, 2.55], "O90": [4.99, 2.26, 6.91], "O92": [10.63, 4.84, 1.6], "O94": [1.05, 1.03, 7.0], "O95": [7.61, 4.03, 0.96], "O104": [4.73, 3.31, 9.03], "O107": [1.62, 10.85, 9.63], "O108": [9.42, 1.0, 8.43], "Br109": [0.32, 2.61, 9.72]}}, {"charge": "0", "unpaired_electrons": 1, "carriers": "on or beside the defect", "formation_energy_in_r2scan_ev": 5.02, "bonds_of_the_added_Br": "O at 2.23, Hf at 2.62, Hf at 2.68, Hf at 2.78, Hf at 2.90 Å", "atoms_with_most_spin": [{"atom": "O51", "spin": 0.49, "from_the_added_atom_angstrom": 2.2, "bonds": "Hf at 2.10, Hf at 2.20, Br at 2.23, Hf at 2.23 Å"}, {"atom": "Br109", "spin": 0.32}, {"atom": "O47", "spin": 0.1, "from_the_added_atom_angstrom": 2.6, "bonds": "Hf at 2.01, Hf at 2.08, Hf at 2.10 Å"}], "other_minima": [{"uncorrected_energy_over_this_in_hse06_ev": 0.11, "unpaired_electrons": 1}], "unpaired_electrons_tried_in_either_method": [1], "starts": {"HSE06": 2, "r²SCAN": 14}, "largest_force_ev_per_angstrom": 0.029, "relaxed_positions_of_atoms_that_moved_over_0.15_angstrom": {"Hf5": [6.81, 5.8, 2.32], "Hf7": [9.18, 11.31, 10.76], "Hf21": [9.77, 4.29, 0.12], "Hf30": [1.91, 1.06, 0.26], "Hf32": [9.17, 2.86, 7.63], "Hf35": [4.29, 10.64, 2.8], "O43": [8.08, 4.71, 6.31], "O45": [1.46, 2.37, 1.71], "O47": [9.19, 4.49, 8.81], "O50": [9.81, 2.31, 0.38], "O51": [2.81, 2.32, 9.49], "O56": [8.56, 6.76, 1.67], "O65": [1.42, 4.9, 10.61], "O68": [7.19, 2.74, 7.91], "O73": [8.51, 0.83, 1.71], "O74": [10.54, 4.18, 6.53], "O76": [3.46, -0.04, 0.64], "O81": [4.17, 0.29, 8.64], "O83": [3.45, 10.76, 6.33], "O84": [2.17, -0.11, 3.2], "O88": [6.2, 3.82, 2.17], "O93": [6.45, 1.98, 0.13], "O94": [0.93, 1.02, 6.96], "O95": [7.93, 4.54, 0.6], "O108": [9.43, 1.11, 8.62], "Br109": [0.67, 2.86, 9.14]}}, {"charge": "−1", "unpaired_electrons": 0, "lowest_of_the_charges_tried_at_fermi_levels": "above 1.90 eV", "formation_energy_in_r2scan_ev": 5.9, "correction_included_in_hse06_ev": -0.18, "bonds_of_the_added_Br": "Hf at 2.57, Hf at 2.66, Hf at 2.77, Hf at 2.80 Å", "unpaired_electrons_tried_in_either_method": [0], "starts": {"HSE06": 1, "r²SCAN": 13}, "largest_force_ev_per_angstrom": 0.017, "relaxed_positions_of_atoms_that_moved_over_0.15_angstrom": {"Hf6": [5.76, 1.45, 8.71], "Hf7": [9.15, 11.33, 10.75], "Hf13": [2.87, 1.5, 7.47], "Hf21": [9.79, 4.28, 0.03], "Hf30": [2.06, 1.13, 0.12], "Hf32": [9.17, 2.88, 7.63], "O43": [8.03, 4.67, 6.26], "O45": [1.49, 2.37, 1.61], "O47": [9.07, 4.56, 8.73], "O50": [9.73, 2.32, 0.38], "O51": [3.09, 2.22, 9.48], "O56": [8.53, 6.81, 1.69], "O65": [1.48, 4.87, 10.6], "O66": [10.7, 10.88, 3.9], "O67": [6.19, 8.06, 1.99], "O68": [7.19, 2.64, 7.85], "O70": [3.49, 8.68, 2.64], "O73": [8.51, 0.81, 1.72], "O74": [10.53, 4.2, 6.51], "O76": [3.5, -0.08, 0.63], "O81": [4.2, 0.09, 8.52], "O82": [0.54, 10.72, 1.16], "O83": [3.34, 10.72, 6.32], "O84": [2.16, -0.06, 3.16], "O85": [8.33, 5.4, 3.77], "O86": [5.22, 4.31, 5.3], "O90": [4.8, 2.13, 6.8], "O92": [10.7, 5.0, 1.68], "O93": [6.43, 1.99, 0.19], "O94": [0.82, 1.02, 6.91], "O95": [7.97, 4.58, 0.56], "O104": [5.06, 3.42, 8.99], "O107": [1.75, 10.96, 9.35], "O108": [9.43, 1.09, 8.61], "Br109": [0.61, 2.88, 9.15]}}]}